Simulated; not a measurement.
{"material": "amorphous As₁₇Ge₁₀Se₇₃", "nominal_atomic_percent": {"As": 17.0, "Ge": 10.0, "Se": 73.0}, "how_its_cells_were_made": "A learned potential (a NEP) cooled 6 melts of about 100 atoms (starting temperature 1200 K) at 0.7 K/ps, under 0.3 GPa, and another, PET-MAD, annealed them. VASP, in r²SCAN+rVV10 without spin, then relaxed each glass's atoms and volume at 0 K. The melts were cooled under a load, which was chosen to bring six trial glasses near their measured densities. So fast a quench leaves more disorder than a real glass has, and the composition may really crystallise or unmix.", "cell": "Number 1 of 6. One cell's values scatter about the glass's.", "atoms_in_the_cell": {"As": 16, "Ge": 10, "Se": 71}, "structure": {"method": "A learned potential's quench, last relaxed in r²SCAN+rVV10 by our DFT code.", "cubic_cell_side_angstrom": 14.303, "positions_angstrom": {"As": [[4.49, 3.05, 9.08], [2.11, 5.33, 10.34], [10.2, 2.25, 4.22], [7.45, 10.04, 12.67], [7.26, 1.65, 11.13], [12.15, 8.04, 2.24], [0.16, 13.38, 8.51], [4.37, 13.92, 2.68], [0.05, 10.63, 0.59], [11.36, 12.3, 7.74], [0.14, 7.88, 12.13], [12.24, 5.94, 10.57], [7.67, 13.7, 1.57], [1.99, 0.86, 10.43], [5.61, 6.45, 3.11], [3.51, 7.61, 7.65]], "Ge": [[8.92, 11.78, 9.79], [11.36, 5.49, 4.56], [8.09, 2.14, 0.2], [8.81, 3.75, 8.49], [7.81, 4.8, 5.73], [12.04, 14.11, 3.38], [1.31, 12.67, 4.02], [8.53, 10.77, 3.81], [5.88, 9.74, 5.99], [2.34, 10.58, 5.91]], "Se": [[11.93, 3.43, 5.52], [11.47, 7.52, 5.74], [5.45, 13.41, 0.6], [7.42, 1.64, 2.43], [3.27, 7.94, 1.16], [3.76, 7.06, 9.96], [10.67, 0.11, 5.28], [3.43, 5.9, 2.29], [9.09, 5.35, 3.8], [3.17, 2.18, 4.59], [9.5, 4.03, 14.27], [2.15, 10.51, 13.61], [13.16, 11.44, 9.11], [5.43, 5.52, 13.74], [13.25, 14.05, 14.01], [8.91, 6.99, 11.88], [2.42, 2.06, 8.35], [12.55, 5.68, 2.54], [10.84, 10.91, 4.39], [11.41, 1.73, 2.18], [0.99, 6.89, 4.94], [8.7, 5.95, 7.62], [13.1, 12.61, 12.14], [9.85, 10.45, 8.04], [2.19, 12.85, 9.67], [7.18, 8.28, 11.01], [6.36, 12.0, 6.57], [4.0, 9.45, 4.59], [12.64, 10.53, 13.23], [10.99, 2.96, 9.1], [12.24, 4.8, 8.44], [13.76, 7.78, 6.42], [7.41, 3.93, 10.4], [2.7, 12.93, 5.93], [7.79, 8.83, 4.93], [13.88, 0.77, 10.2], [8.71, 8.2, 1.32], [13.08, 4.31, 13.33], [0.3, 10.6, 4.61], [9.02, 0.01, 13.95], [11.67, 11.93, 2.45], [1.56, 2.23, 13.44], [1.26, 0.05, 14.26], [5.56, 4.93, 5.0], [7.08, 12.59, 4.39], [0.95, 2.97, 4.96], [3.45, 1.87, 2.27], [3.73, 3.78, 11.27], [6.11, 2.27, 13.17], [0.05, 0.29, 3.56], [0.23, 3.43, 0.67], [13.95, 7.46, 9.8], [5.39, 0.92, 9.79], [5.78, 8.36, 7.89], [1.63, 6.0, 12.59], [4.94, 7.77, 13.65], [11.2, 2.98, 12.95], [9.49, 11.08, 11.97], [10.07, 13.77, 9.23], [7.89, 2.57, 6.61], [1.53, 9.73, 11.49], [2.74, 12.22, 2.18], [10.76, 7.95, 0.25], [1.48, 4.91, 6.17], [2.2, 9.65, 8.06], [10.74, 7.82, 10.59], [14.3, 8.25, 1.16], [6.9, 5.29, 1.31], [6.55, 11.77, 9.57], [8.22, 10.52, 1.47], [5.87, 11.62, 11.83]]}}, "density": {"method": "The volume that VASP's r²SCAN+rVV10 gave after the learned potential's quench.", "known_error": "It was about 4% under the measured density in 32 chalcogenide glasses and films.", "g_per_cm3": 4.27}, "thermal_conductivity": {"method": "Calculated by the harmonic theory of Allen and Feldman, in r²SCAN+rVV10 without spin, by our plane-wave PAW DFT code. That relaxed the cell's atoms again at its volume, to 0.003 eV/Å, and found its force constants by perturbation theory, at 300 eV and Γ. They were interpolated to 4×4×4 wavevectors, with the long-ranged forces of the Born charges. A mode's diffusivity sums its couplings to the others by the heat flux, and we gave that sum's delta function a Gaussian's standard deviation of 0.38 meV, which is four spacings of the lower half of the modes. The modes have Bose–Einstein statistics, and the structure is frozen at every temperature. Anharmonicity, the long free paths of sound waves, any electrons' heat and a film's interfaces are left out.", "known_error": "It usually reads low, and it failed its check on changes. For about 35 chalcogenide glasses and films at room temperature, it gave a median of about 0.75 of the measured value, and 0.6 to 1.15 for eight in ten. Most bulk selenides read about 0.7, as did Ge₂Sb₂Te₅, the best-measured film, while one laboratory's films and two Te-rich glasses mostly read high. It followed the changes among bulk Ge–Ga–Se glasses, but among like tellurides it did worse than assuming none. Other temperatures are unchecked, and many such glasses soften or crystallise below 600 K.", "at_300_k_w_per_m_k": 0.14, "along_x_y_and_z_at_300_k_w_per_m_k": [0.148, 0.134, 0.138], "by_temperature_w_per_m_k": {"100 K": 0.126, "150 K": 0.134, "200 K": 0.137, "250 K": 0.139, "300 K": 0.14, "400 K": 0.141, "500 K": 0.142, "600 K": 0.142}}, "dielectric_response": {"method": "Perturbation theory in r²SCAN+rVV10 by our DFT code, on one shifted k-point, with the ions' part from the harmonic modes at Γ. One soft mode can dominate that part in a cell.", "known_error": "These weren't checked against measurements, and defect levels in a quenched cell's gap can inflate them. In 99 chalcogenide cells the electronic constant was a median 6% above that of a method in VASP, and the static one 9%. In this cell, the program warned that the k-points may be too few for this response.", "electronic_dielectric_constant": 7.02, "static_dielectric_constant": 8.89, "mean_born_charges_e": {"As": 1.68, "Ge": 2.42, "Se": -0.72}}, "run_times": ["r²SCAN+rVV10 relaxation, perturbation theory with a field and Allen–Feldman sums in our DFT code (97 atoms): 1,015 s on 16 vCPUs (AMD EPYC)."]}